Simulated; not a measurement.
{"formula": "YCo2Cu", "space_group": "R3m", "property": "electric field gradients and quadrupole couplings", "method": {"name": "r²SCAN", "program": "dft", "known_error": "In our tests on 74 crystals, none a known magnet or with a U, 83 quadrupole couplings lay typically 10% from the measured ones, but small ones can be far off, and in four salts with nearly degenerate d orbitals Fe's Mössbauer splittings were mostly 1.6 to 3 times too large."}, "notes": ["The gradients are for atoms at rest. Vzz is the tensor's principal value of largest size. A coupling is the size of eQVzz/h, for the isotope's tabulated quadrupole moment Q (Stone, IAEA, INDC(NDS)-0833, 2021). A site's number counts its element's sites in the structure's order.", "The gradients are those of the magnetic state, whose order, uneven filling of the orbitals or slight distortion can give a site a gradient or an asymmetry that the structure's symmetry forbids. Where it makes a site's atoms differ, the largest is given. An NQR line leaves out the hyperfine field of that order, which would split it.", "The remaining notes are on the crystal's structure and ground state.", "r²SCAN puts the magnetic metals Cr, Fe and Co too low in energy beside many of their compounds, so one that has been made can seem unstable, most of all where that element is among its competing phases.", "r²SCAN can give a metal moments that are too large, or that the real one lacks, and can choose the wrong order."], "caution": "Some of these results are doubtful; see the notes after them.", "values": {"sites": {"Y": {"Vzz_1e21_V_per_m2": -8.83, "asymmetry": 0.0}, "Co1": {"Vzz_1e21_V_per_m2": 3.05, "asymmetry": 0.0, "isotope": "59Co", "quadrupole_coupling_size_MHz": 31.0, "highest_NQR_line_MHz": 6.65}, "Co2": {"Vzz_1e21_V_per_m2": 2.44, "asymmetry": 0.0, "isotope": "59Co", "quadrupole_coupling_size_MHz": 24.8, "highest_NQR_line_MHz": 5.31}, "Cu": {"Vzz_1e21_V_per_m2": 4.11, "asymmetry": 0.0, "Vzz_axis": "along c", "isotope": "63Cu", "quadrupole_coupling_size_MHz": 21.9, "highest_NQR_line_MHz": 10.9}}}, "structure": {"cell": {"a": 3.98, "c": 14.388}, "sites": [["Y", "3a", 0, 0, 0], ["Co", "3a", 0, 0, 0.1969], ["Co", "3a", 0, 0, 0.5192], ["Cu", "3a", 0, 0, 0.7988]], "relaxed_in": "r²SCAN", "starting_structure": "a calculated one from the Alexandria database"}, "ground_state": {"method": "r²SCAN", "program": "dft", "energy_above_hull_meV_per_atom": 82, "magnetic_order": "ferromagnetic"}, "notes_on_the_results": {"notes": ["By Löwdin's projections, Cu's d orbitals hold 9.71 electrons, and dxy + dx²−y² − (dxz + dyz)/2 − dz² is −0.03, with z along the axis of Vzz. These counts move charge from anions to cations, so they compare only between sites with like neighbours, and to about 0.03 electron. A positive imbalance makes Vzz more positive, but uneven p orbitals, which aren't counted, often outweigh it.", "At Y, Co1 and Co2, a coarser mesh of k-points may change the gradient by up to a quarter, or by 0.04 × 10²¹ V/m² where it is small."]}, "run_times": {"this_property": ["r²SCAN single point with electric field gradients, 2 runs (4 atoms, spin-polarised): 81 s (6,615 k-points) and 3.1 min (15,680 k-points) on 16 vCPUs.", "r²SCAN single point (4 atoms, 4,000 k-points, spin-polarised): 57 s on 16 vCPUs (AMD EPYC).", "Together these used 86 vCPU-minutes."]}}